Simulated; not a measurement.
{"formula": "Mg6InGa", "space_group": "P4/mmm", "property": "relaxed structure and formation energy", "method": {"name": "r²SCAN", "program": "dft", "known_error": "On alloys and other crystals with few anions or none in our tests, it missed measured formation enthalpies by 0.05 eV per atom and volumes by 1.5% on average. Its competing phases and elements may have used any of our builds. Put on one zero, their energies agreed within 0.13 meV per atom in nine of ten, but about one magnetic run in fifty ended in another state."}, "notes": ["A learned potential took the relaxation's first steps, and DFT finished it. No distortion of lower symmetry was looked for, except any that an order of spins or orbitals brings, so the crystal may be unstable against one.", "The hull is built from a list of measured and predicted phases of these elements, in the same method. Most of those were relaxed by a learned potential and then loosely by DFT, which in a few left the potential's cell as it was.", "The states at the Fermi level are averaged over about 0.1 eV.", "A label such as Mg1 counts that element's sites, in the structure's order.", "The formation energy is relative to hcp Mg, tetragonal In and α-Ga.", "Our list of phases has no other structure of this formula, so none was compared."], "structure": {"cell": {"a": 4.392, "c": 8.772}, "sites": [["Mg", "1a", 0, 0, 0], ["Mg", "1b", 0, 0, 0.5], ["Mg", "4i", 0, 0.5, 0.259], ["In", "1c", 0.5, 0.5, 0], ["Ga", "1d", 0.5, 0.5, 0.5]], "relaxed_in": "r²SCAN", "before_relaxation": {"source": "a calculated one from the Alexandria database", "space_group": "P4/mmm", "cell": {"a": 4.419, "c": 8.854}, "sites": [["Mg", "1a", 0, 0, 0], ["Mg", "1b", 0, 0, 0.5], ["Mg", "4i", 0, 0.5, 0.2585], ["In", "1c", 0.5, 0.5, 0], ["Ga", "1d", 0.5, 0.5, 0.5]]}}, "values": {"formation_energy_eV_per_atom": -0.097, "energy_above_hull_meV_per_atom": 21, "cohesive_energy_eV_per_atom": 2.03, "band_gap_eV": 0.0, "states_at_fermi_level_per_eV_per_atom": 0.38, "unenhanced_sommerfeld_coefficient_mJ_per_K2_per_mol_of_atoms": 0.9, "density_g_per_cm3": 3.24, "volume_Å3_per_atom": 21.15, "magnetic_order": "none", "dimensions_of_bonding": 3, "is_polar": false, "nearest_neighbours_Å": {"Mg–Ga": 3.05, "Mg–Mg": 3.05, "Mg–In": 3.11}, "neighbours": {"Mg1": "4 In at 3.11 Å and 8 Mg at 3.16 Å [cuboctahedron]", "Mg2": "8 Mg at 3.05 Å and 4 Ga at 3.11 Å [cuboctahedron]", "Mg3": "8 Mg (2 at 3.05, 4 at 3.11 and 2 at 3.16 Å), 2 Ga at 3.05 Å and 2 In at 3.16 Å [cuboctahedron]", "In": "12 Mg (4 at 3.11 and 8 at 3.16 Å) [cuboctahedron]", "Ga": "12 Mg (8 at 3.05 and 4 at 3.11 Å) [cuboctahedron]"}, "lowest_mixture_of_other_formulas": [{"formula": "Mg3In", "space_group": "Pm-3m", "share_of_atoms": 0.5, "formation_energy_eV_per_atom": -0.111, "structure_is_from": "the Materials Project"}, {"formula": "Mg5Ga2", "space_group": "Ibam", "share_of_atoms": 0.438, "formation_energy_eV_per_atom": -0.142, "structure_is_from": "the Materials Project"}, {"formula": "Mg", "share_of_atoms": 0.062}], "energy_above_that_mixture_meV_per_atom": 21}, "notes_on_the_results": {"notes": ["The relaxed crystal is itself among the listed phases, one from Alexandria.", "No moments survive from a start with parallel spins."]}, "run_times": {"relaxation_and_ground_state": ["The learned potential PET-MAD, first guess at the structure, which DFT may not use (8 atoms): 12 s on 4 vCPUs (AMD EPYC).", "r²SCAN single point, 4 runs (8 atoms): from 7 s (192 k-points, light settings) to 12 s (512 k-points) on 4 vCPUs (AMD EPYC), summing to 41 s.", "r²SCAN relaxation (8 atoms, 216 k-points, 6 steps): 21 s on 4 vCPUs (AMD EPYC).", "r²SCAN relaxation (8 atoms, 512 k-points, 4 steps): 8 s on 16 vCPUs (AMD EPYC).", "r²SCAN single point with band energies (8 atoms, 294 k-points, bands at 144 k-points): 5 s on 16 vCPUs (AMD EPYC).", "Together these used 8.4 vCPU-minutes."]}}